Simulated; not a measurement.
{"formula": "Ti2MnRu", "space_group": "P4/mmm", "property": "magnetic ground state among collinear orders", "method": {"name": "r²SCAN", "program": "dft", "known_error": "On metals of V to Ni other than oxides and halides in our tests, it told rightly whether a magnet has a net moment or is an antiferromagnet in 82 of 96, made strong magnets' net moments 14% too large on average, and gave moments to 13 of 22 that have no magnetic order. Its competing phases and elements may have used any of our builds. Put on one zero, their energies agreed within 0.13 meV per atom in nine of ten, but about one magnetic run in fifty ended in another state."}, "notes": ["The moments are spins alone, and a site's is that within a sphere whose radius is about 0.4 of its atom's shortest bond.", "Moments that are too large can reverse the polarisation's sign, as they do in iron.", "In our tests r²SCAN made most magnetic metals' net moments too large, a few by over half. A weak moment can be several times too large, and even a large one may not be real."], "caution": "Some of these results are doubtful; see the notes after them.", "structure": {"cell": {"a": 4.301, "c": 3.03}, "sites": [["Ti", "2e", 0, 0.5, 0.5], ["Mn", "1a", 0, 0, 0], ["Ru", "1c", 0.5, 0.5, 0]], "relaxed_in": "r²SCAN", "starting_structure": "a calculated one from the Alexandria database"}, "values": {"magnetic_order": "ferromagnetic", "kind_of_order_is_decided_in_this_method": true, "net_moment_μB_per_formula_unit": 0.67, "magnetisation_T": 0.14, "site_moments_μB": {"Ti": -0.48, "Mn": 1.76, "Ru": 0.2}, "spin_polarisation_at_fermi_level_percent": -69, "list_of_orders": [{"order": "parallel spins", "energy_meV_per_magnetic_atom": 0}, {"order": "spins opposed in none of the Mn–Mn pairs at 3.03 Å and 1/4 at 4.30 Å", "energy_meV_per_magnetic_atom": 37}, {"order": "spins opposed in none of the Mn–Mn pairs at 3.03 Å and half at 4.30 Å", "energy_meV_per_magnetic_atom": 76}, {"order": "spins opposed in none of the Mn–Mn pairs at 3.03 Å and all at 4.30 Å", "energy_meV_per_magnetic_atom": 87}, {"order": "spins opposed in all of the Mn–Mn pairs at 3.03 Å and half at 4.30 Å (1.0 μB on Mn)", "energy_meV_per_magnetic_atom": 141}]}, "ground_state": {"method": "r²SCAN", "program": "dft", "energy_above_hull_meV_per_atom": 15}, "notes_on_the_results": {"notes": ["By their coarse meshes of k-points, the list's energies can be several meV off.", "The polarisation is averaged over about 0.1 eV, and is negative since it favours the minority spin.", "Another structure of this formula, one from OQMD in space group P4/mmm too but with its atoms arranged differently, lies 12 meV per atom below the crystal.", "The opposed moments on Ti are too small to count in the order's name, and over 0.5 μB they would make it ferrimagnetic.", "This is the lowest state found from 16 collinear starts. The list's distances and energies, per Mn, are from rougher runs with fewer k-points, on the structure relaxed from parallel spins. With the two compared states relaxed and with the full k-points, the best other state of short period (spins opposed in none of the pairs at 3.03 Å and half at 4.30 Å) lies 67 meV per Mn higher. An order that turns over less often, as with two layers up and two down, or unevenly, as with one spin in four, lies closer to parallel spins, at +29 meV per Mn with the full k-points, but isn't counted as the best other state. The list leaves out further states, from +91 up."]}}